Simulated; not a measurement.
{"formula": "FeH2P3O10", "space_group": "P2_1/c", "property": "refractive index and optical absorption", "method": {"name": "r²SCAN+U by independent particles, moved to HSE06's gap, without excitons, local fields, phonons or spin–orbit coupling", "program": "dft", "known_error": "We have no test on magnets, and in our tests on 54 other crystals with direct gaps over 1.2 eV, it missed the refractive index measured below the gap by 3% on average."}, "notes": ["In a magnet one shift for all transitions is crude, and those within an ion's own shell, which colour many such crystals, are missing.", "The onsets share the error of HSE06's gap. In our tests on 44 magnetic insulators of 3d metals, HSE06 missed the measured gap, mostly an edge of absorption, by 0.7 eV on average, and was usually too wide.", "Coordinates of k are in the reciprocal axes of the conventional cell.", "The remaining notes are on the crystal's structure and ground state.", "In our tests on oxides, the gap in r²SCAN with a U missed measured ones by 0.5 eV on average, and was about as often too wide as too narrow.", "r²SCAN+U can choose the wrong magnetic order, or give one to a crystal that really has none."], "structure": {"cell": {"a": 7.408, "b": 8.845, "c": 12.386, "beta": 112.93}, "sites": [["Fe", "4e", 0.2516, 0.0687, 0.2065], ["H", "4e", 0.2211, 0.1426, 0.4419], ["H", "4e", 0.2426, 0.6779, 0.8876], ["P", "4e", 0.1441, 0.108, 0.7917], ["P", "4e", 0.2084, 0.62, 0.4765], ["P", "4e", 0.352, 0.1077, 0.6325], ["O", "4e", 0.0098, 0.1424, 0.0755], ["O", "4e", 0.0716, 0.5742, 0.7528], ["O", "4e", 0.2002, 0.2282, 0.3149], ["O", "4e", 0.2044, 0.0831, 0.5048], ["O", "4e", 0.2281, 0.0392, 0.7032], ["O", "4e", 0.2594, 0.0201, 0.9093], ["O", "4e", 0.3018, 0.5827, 0.6043], ["O", "4e", 0.3184, 0.7417, 0.9547], ["O", "4e", 0.3973, 0.2288, 0.1654], ["O", "4e", 0.4711, 0.5087, 0.8409]], "relaxed_in": "r²SCAN+U (U = 2.5 eV on Fe)", "starting_structure": "a calculated one from the Materials Project"}, "values": {"refractive_index_at_long_wavelengths": 1.62, "electronic_permittivity": 2.63, "refractive_index_at_589_nm": 1.65, "refractive_index_at_589_nm_by_polarisation": {"at 25° from c": 1.62, "along b": 1.65, "at 48° from a": 1.66}, "birefringence_at_long_wavelengths": 0.038, "birefringence_at_589_nm": 0.043, "abbe_number": 37, "onset_of_direct_absorption_at_1_per_μm_eV": 4.42, "onset_above_band_gap_eV": 0.01, "onset_of_direct_absorption_at_10_per_μm_eV": 4.48, "direct_absorption_at_589_nm_per_μm": 0, "efficiency_of_an_ideal_solar_cell_0.5_μm_thick_by_direct_absorption_percent": 0.0}, "ground_state": {"method": "r²SCAN+U", "program": "dft", "energy_above_hull_meV_per_atom": 0, "magnetic_order": "antiferromagnetic"}, "notes_on_the_results": {"notes": ["Every transition is moved up by 1.18 eV, which makes the least direct gap 4.41 eV, as in HSE06. That is also its band gap.", "The transition across r²SCAN+U's least direct gap, at the zone-boundary point k = (0.5, 0, 0), is weak: its Kane energy 2|p|²/m is 0.03 eV, as a mean over polarisations. That is summed over the 2 transitions within about 0.03 eV of the lowest. No transition at that point up to 3.0 eV higher has a mean Kane energy of 1 eV. But absorption is strong just above that gap, so the transition across the least direct gap doesn't describe the edge.", "The polarisations' onsets lie close together: their spread, from where one reaches 1 per μm to where all do, is 0.03 eV.", "Up to 11 eV, the mean ε₂, smoothed by 0.1 eV, has peaks of 0.79 at 4.6 eV, 1.1 at 5.0 eV and 1.1 at 6.0 eV."]}, "run_times": {"this_property": ["HSE06 single point with band energies (64 atoms, 12 k-points, bands at 6 k-points, spin-polarised): 60 s on 32 vCPUs (AMD EPYC).", "r²SCAN+U single point with independent-particle optics (64 atoms, 60 k-points, 376 bands, k·p interpolation between the k-points, spin-polarised): 6.7 min on 16 vCPUs (AMD EPYC).", "r²SCAN+U single point with independent-particle optics (64 atoms, 60 k-points, 1 k-point for the optics, 114 empty bands, spin-polarised): 5.0 min on 16 vCPUs (AMD EPYC).", "Together these used 3.6 vCPU-hours."]}}